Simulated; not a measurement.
{"formula": "C18H15Cl3CoN2", "space_group": "P-1", "property": "electric field gradients and quadrupole couplings", "method": {"name": "r²SCAN+rVV10", "program": "dft", "known_error": "In our tests on 74 crystals, none a known magnet or with a U, 83 quadrupole couplings lay typically 10% from the measured ones, but small ones can be far off, and in four salts with nearly degenerate d orbitals Fe's Mössbauer splittings were mostly 1.6 to 3 times too large."}, "notes": ["The gradients are for atoms at rest. Vzz is the tensor's principal value of largest size. A coupling is the size of eQVzz/h, for the isotope's tabulated quadrupole moment Q (Stone, IAEA, INDC(NDS)-0833, 2021). A site's number counts its element's sites in the structure's order.", "The gradients are those of the magnetic state, whose order, uneven filling of the orbitals or slight distortion can give a site a gradient or an asymmetry that the structure's symmetry forbids. Where it makes a site's atoms differ, the largest is given. An NQR line leaves out the hyperfine field of that order, which would split it.", "Our tests had no ²H, and no ¹⁴N in a molecule. Where water or a CH₃, NH₃ or NH₄ group turns, a measured coupling is an average, and can be far smaller.", "The remaining notes are on the crystal's structure and ground state.", "Without a U, the gap in r²SCAN+rVV10 of a compound with moments on an open d shell can be several times too narrow.", "r²SCAN+rVV10 can choose the wrong magnetic order, or give one to a crystal that really has none."], "caution": "Some of these results are doubtful; see the notes after them.", "values": {"sites": {"N1": {"Vzz_1e21_V_per_m2": -2.25, "asymmetry": 0.92, "isotope": "14N", "quadrupole_coupling_size_MHz": 1.11, "highest_NQR_line_MHz": 1.09}, "N2": {"Vzz_1e21_V_per_m2": -5.64, "asymmetry": 0.05, "isotope": "14N", "quadrupole_coupling_size_MHz": 2.79, "highest_NQR_line_MHz": 2.13}, "H1": {"Vzz_1e21_V_per_m2": 3.04, "asymmetry": 0.16, "isotope": "2H", "quadrupole_coupling_size_MHz": 0.21, "highest_NQR_line_MHz": 0.166}, "H2": {"Vzz_1e21_V_per_m2": 2.77, "asymmetry": 0.07, "isotope": "2H", "quadrupole_coupling_size_MHz": 0.192, "highest_NQR_line_MHz": 0.147}, "H3": {"Vzz_1e21_V_per_m2": 2.87, "asymmetry": 0.04, "isotope": "2H", "quadrupole_coupling_size_MHz": 0.198, "highest_NQR_line_MHz": 0.151}, "H4": {"Vzz_1e21_V_per_m2": 2.79, "asymmetry": 0.09, "isotope": "2H", "quadrupole_coupling_size_MHz": 0.193, "highest_NQR_line_MHz": 0.149}, "H5": {"Vzz_1e21_V_per_m2": 2.87, "asymmetry": 0.04, "isotope": "2H", "quadrupole_coupling_size_MHz": 0.198, "highest_NQR_line_MHz": 0.151}, "H6": {"Vzz_1e21_V_per_m2": 2.7, "asymmetry": 0.05, "isotope": "2H", "quadrupole_coupling_size_MHz": 0.187, "highest_NQR_line_MHz": 0.142}, "H7": {"Vzz_1e21_V_per_m2": 2.71, "asymmetry": 0.06, "isotope": "2H", "quadrupole_coupling_size_MHz": 0.187, "highest_NQR_line_MHz": 0.143}, "H8": {"Vzz_1e21_V_per_m2": 2.75, "asymmetry": 0.09, "isotope": "2H", "quadrupole_coupling_size_MHz": 0.19, "highest_NQR_line_MHz": 0.147}, "H9": {"Vzz_1e21_V_per_m2": 2.86, "asymmetry": 0.05, "isotope": "2H", "quadrupole_coupling_size_MHz": 0.198, "highest_NQR_line_MHz": 0.151}, "H10": {"Vzz_1e21_V_per_m2": 2.87, "asymmetry": 0.04, "isotope": "2H", "quadrupole_coupling_size_MHz": 0.199, "highest_NQR_line_MHz": 0.151}, "H11": {"Vzz_1e21_V_per_m2": 2.8, "asymmetry": 0.07, "isotope": "2H", "quadrupole_coupling_size_MHz": 0.193, "highest_NQR_line_MHz": 0.148}, "H12": {"Vzz_1e21_V_per_m2": 2.85, "asymmetry": 0.06, "isotope": "2H", "quadrupole_coupling_size_MHz": 0.197, "highest_NQR_line_MHz": 0.151}, "H13": {"Vzz_1e21_V_per_m2": 2.87, "asymmetry": 0.04, "isotope": "2H", "quadrupole_coupling_size_MHz": 0.198, "highest_NQR_line_MHz": 0.151}, "H14": {"Vzz_1e21_V_per_m2": 2.74, "asymmetry": 0.05, "isotope": "2H", "quadrupole_coupling_size_MHz": 0.189, "highest_NQR_line_MHz": 0.144}, "H15": {"Vzz_1e21_V_per_m2": 2.74, "asymmetry": 0.07, "isotope": "2H", "quadrupole_coupling_size_MHz": 0.189, "highest_NQR_line_MHz": 0.145}, "Co": {"Vzz_1e21_V_per_m2": -4.37, "asymmetry": 0.68, "isotope": "59Co", "quadrupole_coupling_size_MHz": 44.4, "highest_NQR_line_MHz": 9.04}, "C1": {"Vzz_1e21_V_per_m2": 2.66, "asymmetry": 0.31}, "C2": {"Vzz_1e21_V_per_m2": 3.43, "asymmetry": 0.08}, "C3": {"Vzz_1e21_V_per_m2": -3.04, "asymmetry": 0.31}, "C4": {"Vzz_1e21_V_per_m2": 3.28, "asymmetry": 0.33}, "C5": {"Vzz_1e21_V_per_m2": 3.21, "asymmetry": 0.14}, "C6": {"Vzz_1e21_V_per_m2": 2.69, "asymmetry": 0.32}, "C7": {"Vzz_1e21_V_per_m2": 4.51, "asymmetry": 0.12}, "C8": {"Vzz_1e21_V_per_m2": -3.76, "asymmetry": 0.96}, "C9": {"Vzz_1e21_V_per_m2": 2.63, "asymmetry": 0.47}, "C10": {"Vzz_1e21_V_per_m2": 3.38, "asymmetry": 0.14}, "C11": {"Vzz_1e21_V_per_m2": 3.2, "asymmetry": 0.29}, "C12": {"Vzz_1e21_V_per_m2": -2.58, "asymmetry": 0.74}, "C13": {"Vzz_1e21_V_per_m2": 2.8, "asymmetry": 0.32}, "C14": {"Vzz_1e21_V_per_m2": 3.64, "asymmetry": 0.05}, "C15": {"Vzz_1e21_V_per_m2": 2.79, "asymmetry": 0.2}, "C16": {"Vzz_1e21_V_per_m2": 2.85, "asymmetry": 0.19}, "C17": {"Vzz_1e21_V_per_m2": 4.07, "asymmetry": 0.15}, "C18": {"Vzz_1e21_V_per_m2": 3.37, "asymmetry": 0.74}, "Cl1": {"Vzz_1e21_V_per_m2": 8.42, "asymmetry": 0.07, "Vzz_axis": "towards a neighbouring Co", "isotope": "35Cl", "quadrupole_coupling_size_MHz": 16.6, "highest_NQR_line_MHz": 8.33}, "Cl2": {"Vzz_1e21_V_per_m2": 8.87, "asymmetry": 0.14, "Vzz_axis": "towards a neighbouring Co", "isotope": "35Cl", "quadrupole_coupling_size_MHz": 17.5, "highest_NQR_line_MHz": 8.79}, "Cl3": {"Vzz_1e21_V_per_m2": 8.99, "asymmetry": 0.07, "Vzz_axis": "towards a neighbouring Co", "isotope": "35Cl", "quadrupole_coupling_size_MHz": 17.8, "highest_NQR_line_MHz": 8.89}}}, "structure": {"cell": {"a": 8.06, "b": 9.385, "c": 11.631, "alpha": 100.02, "beta": 94.71, "gamma": 106.3}, "sites": [["N", "2i", 0.0492, 0.2598, 0.0653], ["N", "2i", 0.3608, 0.5002, 0.2985], ["H", "2i", -0.0027, 0.3378, 0.0372], ["H", "2i", 0.0159, 0.1309, 0.7445], ["H", "2i", 0.0268, 0.1318, 0.5535], ["H", "2i", 0.0454, 0.4764, 0.3525], ["H", "2i", 0.11, 0.6972, 0.5266], ["H", "2i", 0.2531, -0.0229, 0.1739], ["H", "2i", 0.2725, 0.3463, 0.9948], ["H", "2i", 0.2691, 0.755, 0.8867], ["H", "2i", 0.2582, 0.5792, 0.6937], ["H", "2i", 0.3175, 0.1288, 0.7111], ["H", "2i", 0.329, 0.1342, 0.5167], ["H", "2i", 0.4156, 0.1643, 0.06], ["H", "2i", 0.4403, 0.9433, 0.7793], ["H", "2i", 0.4094, 0.7604, 0.5699], ["H", "2i", 0.4171, 0.4229, 0.7759], ["Co", "2i", 0.2617, 0.6486, 0.231], ["C", "2i", 0.0272, 0.0556, 0.1662], ["C", "2i", 0.0207, 0.3053, 0.4559], ["C", "2i", 0.0476, 0.8389, 0.8743], ["C", "2i", 0.0727, 0.0492, 0.7736], ["C", "2i", 0.0996, 0.2077, 0.5025], ["C", "2i", 0.1067, 0.4022, 0.3893], ["C", "2i", 0.1965, 0.0581, 0.1428], ["C", "2i", 0.2089, 0.2621, 0.0429], ["C", "2i", 0.2162, 0.837, 0.8544], ["C", "2i", 0.2384, 0.0479, 0.7557], ["C", "2i", 0.2654, 0.2088, 0.4826], ["C", "2i", 0.2764, 0.4049, 0.3666], ["C", "2i", 0.2868, 0.1607, 0.0815], ["C", "2i", 0.3094, 0.9414, 0.7958], ["C", "2i", 0.3576, 0.3074, 0.4147], ["C", "2i", 0.3895, 0.589, 0.6743], ["C", "2i", 0.4716, 0.6869, 0.6073], ["C", "2i", 0.4783, 0.4982, 0.7203], ["Cl", "2i", 0.0276, 0.4249, 0.835], ["Cl", "2i", 0.3323, 0.8622, 0.3677], ["Cl", "2i", 0.392, 0.675, 0.0699]], "relaxed_in": "r²SCAN+rVV10", "starting_structure": "a measured one from the Crystallography Open Database"}, "ground_state": {"method": "r²SCAN+rVV10", "program": "dft", "energy_above_hull_meV_per_atom": 171, "magnetic_order": "antiferromagnetic"}, "notes_on_the_results": {"notes": ["By Löwdin's projections, Cl1's p orbital along the axis of Vzz holds 1.80 electrons, and the two across it 1.93 each on average; Cl2's p orbital along the axis of Vzz holds 1.78 electrons, and the two across it 1.94 each on average; Cl3's p orbital along the axis of Vzz holds 1.79 electrons, and the two across it 1.94 each on average. These counts move charge from anions to cations, so they compare only between sites with like neighbours, and to about 0.03 electron. In our tests an imbalance of under 0.2 electron followed the gradient poorly.", "Where the asymmetry is near 1, Vzz's sign and axis say little.", "The remaining notes are on the crystal's structure and ground state.", "Its volume ends 7% smaller than in the measured structure from which it began. The calculation leaves out thermal and zero-point expansion."]}, "run_times": {"this_property": ["r²SCAN+rVV10 single point with electric field gradients (78 atoms, 60 k-points, spin-polarised): 6.5 min on 16 vCPUs (Intel Xeon).", "r²SCAN+rVV10 single point (78 atoms, 60 k-points, spin-polarised): 5.9 min on 16 vCPUs (Intel Xeon).", "Together these used 3.3 vCPU-hours."]}}